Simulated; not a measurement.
{"formula": "WO3", "space_group": "P4/nmm", "property": "Seebeck coefficient against doping and temperature", "of": {"carriers": "holes"}, "method": {"name": "Boltzmann equation at a constant relaxation time, on r²SCAN's bands with spin–orbit coupling", "program": "The DFT code and BoltzTraP2 26.3.1", "known_error": "In our tests on 18 doped crystals with gaps under 1 eV in r²SCAN, it missed 76 measured coefficients by 24 μV/K in the median, and nine in ten by under 100."}, "notes": ["BoltzTraP2 interpolated the bands from 251 k-points that symmetry leaves distinct, and misses further points near the edges by about 1 meV.", "Each mass is that of one parabolic band with as many holes and the same conductivity or Seebeck coefficient. Those are of the holes alone, and count the undoped crystal's own among them.", "While one sign of carrier conducts, the coefficient depends on how the relaxation time changes with energy, and not on its length. The second set of values has scattering in proportion to the density of states, which in doped crystals missed measurements by more, nearly always falling short, and sometimes had the wrong sign.", "Doping only moves the Fermi level in the static crystal's bands, which is crude at 10²¹ per cm³. Phonon drag and polarons are left out, and whether the crystal can be so doped or so heated isn't calculated.", "The remaining notes are on the crystal's structure and ground state.", "A real form can lie above another if it is made at high pressure or temperature. DFT can also misrank two forms, as r²SCAN puts rutile above anatase, and hcp Co above bcc."], "caution": "Some of these results are doubtful; see the notes after them.", "structure": {"origin_choice": 2, "cell": {"a": 5.3, "c": 3.97}, "sites": [["W", "2c", 0.25, 0.25, 0.0702], ["O", "2c", 0.25, 0.25, 0.5083], ["O", "4d", 0, 0, 0]], "relaxed_in": "r²SCAN", "starting_structure": "a calculated one from the Materials Project"}, "values": {"net_doping_per_cm3": [1e+18, 1e+19, 1e+20, 1e+21], "seebeck_coefficient_microvolt_per_K": {"300 K": [660, 462, 263, 78], "600 K": [708, 522, 324, 130], "900 K": [-196, 490, 362, 169]}, "seebeck_coefficient_with_scattering_by_density_of_states_microvolt_per_K": {"300 K": [653, 455, 258, 76], "600 K": [645, 516, 318, 123], "900 K": [-520, 232, 343, 147]}, "seebeck_coefficient_by_axis_microvolt_per_K": {"a": {"300 K": [660, 462, 263, 78], "600 K": [708, 522, 324, 129], "900 K": [-200, 487, 359, 164]}, "c": {"300 K": [612, 414, 220, 83], "600 K": [1093, 931, 749, 612], "900 K": [896, 971, 778, 543]}}, "conductivity_over_relaxation_time_1e18_per_ohm_m_s": {"300 K": [0.018, 0.18, 1.8, 17], "600 K": [0.017, 0.17, 1.7, 17], "900 K": [0.085, 0.18, 1.7, 17]}, "conductivity_over_relaxation_time_by_axis_1e18_per_ohm_m_s": {"a": {"300 K": [0.026, 0.26, 2.6, 26], "600 K": [0.026, 0.26, 2.6, 26], "900 K": [0.13, 0.27, 2.5, 25]}, "c": {"300 K": [2.5e-05, 0.00024, 0.0022, 0.015], "600 K": [4.8e-05, 0.0005, 0.0052, 0.098], "900 K": [0.00079, 0.0042, 0.044, 0.73]}}, "undoped_seebeck_coefficient_microvolt_per_K": {"600 K": -562, "900 K": -384}, "undoped_seebeck_coefficient_with_scattering_by_density_of_states_microvolt_per_K": {"600 K": -776, "900 K": -542}, "undoped_seebeck_coefficient_by_axis_microvolt_per_K": {"a": {"600 K": -562, "900 K": -386}, "c": {"600 K": -595, "900 K": 674}}, "undoped_conductivity_over_relaxation_time_1e18_per_ohm_m_s": {"600 K": 0.0039, "900 K": 0.11}, "undoped_conductivity_over_relaxation_time_by_axis_1e18_per_ohm_m_s": {"a": {"600 K": 0.0058, "900 K": 0.16}, "c": {"600 K": 1e-05, "900 K": 0.0006}}, "undoped_carriers_of_each_sign_per_cm3": {"600 K": 3.5e+16, "900 K": 1e+18}, "fermi_level_below_the_valence_band_top_eV": {"300 K": [-0.14, -0.08, -0.02, 0.09], "600 K": [-0.33, -0.21, -0.08, 0.08], "900 K": [-0.48, -0.34, -0.16, 0.06]}, "conductivity_mass_in_electron_masses": {"300 K": [1.6, 1.6, 1.6, 1.6], "600 K": [1.6, 1.6, 1.6, 1.6], "900 K": [1.7, 1.7, 1.7, 1.7]}, "seebeck_mass_in_electron_masses": {"300 K": [3.6, 3.6, 3.5, 2.7], "600 K": [2.9, 2.9, 2.9, 2.5], "900 K": [2.6, 2.6, 2.6, 2.4]}, "highest_power_factor_over_relaxation_time_1e10_W_per_m_K2_s": {"300 K": 15, "600 K": 30, "900 K": 48}, "doping_at_that_power_factor_per_cm3": {"300 K": 3e+20, "600 K": 6e+20, "900 K": 1e+21}, "seebeck_coefficient_at_that_power_factor_microvolt_per_K": {"300 K": 166, "600 K": 167, "900 K": 169}, "gap_of_these_bands_eV": 0.89}, "ground_state": {"method": "r²SCAN", "program": "dft", "energy_above_hull_meV_per_atom": 10, "magnetic_order": "none"}, "notes_on_the_results": {"notes": ["The undoped crystal's own electrons and holes change the coefficient by 10 μV/K or more up to 10¹⁸ per cm³ at 600 K and up to 10¹⁹ at 900 K, and the second set's often at heavier doping and lower temperature too. Those values, of which some even have their sign reversed, hang on the gap, and on giving electrons and holes the same relaxation time. r²SCAN usually makes a gap too narrow. HSE06 gives these bands a gap of 1.70 eV.", "The bands have a gap of 0.89 eV, against a gap of 0.94 eV without spin–orbit coupling.", "Within 0.3 eV of their top, the valence bands have maxima at Z (one valley). Valleys with a barrier of under 15 meV between them count as one.", "The undoped values hang on the gap, and the coefficient above all on the assumption that electrons and holes have the same relaxation time. At 600 K they hold only for a perfect crystal, since a real one's defects can outnumber so few carriers. At 300 K the gap is too wide for the sums to give them.", "The values without an axis are for grains of all orientations side by side. It can conduct under 5% as well along c as it does at best, so the coefficient there is of little use, and a few carriers of the other sign can set it.", "The highest power factor is sought among the dopings of 10¹⁷ to 10²¹ per cm³ that give the coefficient the carriers' own sign, and leave the Fermi level within 0.5 eV of the gap. At 900 K it is still rising at one of those limits.", "The remaining notes are on the crystal's structure and ground state.", "The crystal lies 10 meV per atom above another structure of this formula, a measured one (COD 2106293) in space group P-1.", "At its size, the gap in r²SCAN is typically 20 to 40% too narrow, by our tests, and can be under half the real one."]}, "run_times": {"this_property": ["r²SCAN+SOC single point with band energies, 4 runs (8 atoms, 160 k-points): from 5 s (bands at 27 k-points) to 9 s (bands at 116 k-points) on 16 vCPUs (AMD EPYC), summing to 29 s.", "BoltzTraP2, band interpolation and Boltzmann transport (8 atoms, 8 bands, 251 irreducible k-points): 12 s on 4 vCPUs (AMD EPYC).", "BoltzTraP2, band interpolation and search for valleys (8 atoms, 8 bands, 251 irreducible k-points): 10 s on 4 vCPUs (AMD EPYC).", "Together these used 9.2 vCPU-minutes."]}}